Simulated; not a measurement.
{"series": "Ions by the loss of OMe from GeH(OMe)ₙ, in the gas", "what_changes": "the number of OMe ligands, n", "about": "These values are gathered from the members' own records, and the series may have further members that aren't given here. A pair of members is compared in the methods that have both. The methods disagree on it if two put it in opposite orders, each by more than any stated margin, and it's otherwise too close to tell if one is within that margin. Signs are counted likewise. A percentage is null where the mean size is within the margin. Agreement between methods doesn't show that they're right.", "quantities": [{"quantity": "the threshold at 0 K of dissociative attachment, with the electron on what is lost, in eV", "methods_and_checks": ["A threshold is the least energy that an electron has to bring for the parts at rest, with no barrier or resonance calculated, and a negative one means that the step gives out energy. Single points in PySCF, in a triple-zeta basis with diffuse functions (quadruple zeta for CCSD(T)), on ωB97X-D3(BJ) structures, with a shared spin–orbit shift and, unless the value is vertical, zero-point energy. A member may never have been made. Each ion has the lowest form that any start reached. Other isomers weren't searched for, and may lie lower. Thresholds of attachment aren't checked against measurements."], "members": [{"member": "e⁻ + GeH(OMe) → GeH + OCH3⁻", "ωB97M-V": 2.26, "PBE0-D3(BJ)": 2.23, "r²SCAN-D4": 2.24, "B2GP-PLYP-D3(BJ)": 2.33, "CCSD(T)": 2.29}, {"member": "e⁻ + GeH(OMe)2 → GeH(OMe) + OCH3⁻", "ωB97M-V": 0.57, "PBE0-D3(BJ)": 0.7, "r²SCAN-D4": 0.77, "B2GP-PLYP-D3(BJ)": 0.7, "CCSD(T)": 0.64}, {"member": "e⁻ + GeH(OMe)3 → GeH(OMe)2 + OCH3⁻", "ωB97M-V": 2.36, "PBE0-D3(BJ)": 2.27, "r²SCAN-D4": 2.18, "B2GP-PLYP-D3(BJ)": 2.43, "CCSD(T)": 2.52}], "agreement": {"margin": 0.05, "all methods": {"on_each_member's_sign": {"agree": 3, "disagree": 0}, "on_each_pair's_order": {"agree": 2, "disagree": 1}}, "PBE0-D3(BJ) against ωB97M-V": {"on_each_member's_sign": {"agree": 3, "disagree": 0}, "on_each_pair's_order": {"agree": 2, "disagree": 0, "too_close_to_tell": 1}, "mean_difference": 0.00333, "mean_absolute_difference_as_percent_of_the_mean_size": 4.8, "mean_absolute_difference_in_changes_between_members_as_percent_of_their_mean_size": 12.3}, "r²SCAN-D4 against ωB97M-V": {"on_each_member's_sign": {"agree": 3, "disagree": 0}, "on_each_pair's_order": {"agree": 2, "disagree": 1}, "mean_difference": 0.0, "mean_absolute_difference_as_percent_of_the_mean_size": 7.7, "mean_absolute_difference_in_changes_between_members_as_percent_of_their_mean_size": 21.2}, "B2GP-PLYP-D3(BJ) against ωB97M-V": {"on_each_member's_sign": {"agree": 3, "disagree": 0}, "on_each_pair's_order": {"agree": 3, "disagree": 0}, "mean_difference": 0.09, "mean_absolute_difference_as_percent_of_the_mean_size": 5.2, "mean_absolute_difference_in_changes_between_members_as_percent_of_their_mean_size": 3.4}, "CCSD(T) against ωB97M-V": {"on_each_member's_sign": {"agree": 3, "disagree": 0}, "on_each_pair's_order": {"agree": 3, "disagree": 0}, "mean_difference": 0.0867, "mean_absolute_difference_as_percent_of_the_mean_size": 5.0, "mean_absolute_difference_in_changes_between_members_as_percent_of_their_mean_size": 7.3}}}, {"quantity": "the threshold at 0 K of dissociative ionisation, in eV", "methods_and_checks": ["A threshold is the least energy that an electron has to bring for the parts at rest, with no barrier or resonance calculated, and a negative one means that the step gives out energy. Single points in PySCF, in a triple-zeta basis with diffuse functions (quadruple zeta for CCSD(T)), on ωB97X-D3(BJ) structures, with a shared spin–orbit shift and, unless the value is vertical, zero-point energy. A member may never have been made. Each ion has the lowest form that any start reached. Other isomers weren't searched for, and may lie lower. The check that follows covers only the members that are marked as within it. On 16 measured thresholds of dissociative ionisation (of halomethanes, three hydrides and three carbonyls), ωB97M-V is off by a mean of 0.25 eV (2.1%), which passes the limit of 3% that was set beforehand, as do its trends."], "members": [{"member": "e⁻ + GeH(OMe) → GeH⁺ + OCH3 + 2 e⁻", "ωB97M-V": 11.4, "PBE0-D3(BJ)": 11.45, "r²SCAN-D4": 11.62, "B2GP-PLYP-D3(BJ)": 11.56, "CCSD(T)": 11.6}, {"member": "e⁻ + GeH(OMe)2 → GeH(OMe)⁺ + OCH3 + 2 e⁻", "ωB97M-V": 10.8, "PBE0-D3(BJ)": 10.74, "r²SCAN-D4": 10.76, "B2GP-PLYP-D3(BJ)": 10.88, "CCSD(T)": 11.0}, {"member": "e⁻ + GeH(OMe)3 → GeH(OMe)2⁺ + OCH3 + 2 e⁻", "ωB97M-V": 10.86, "PBE0-D3(BJ)": 10.73, "r²SCAN-D4": 10.71, "B2GP-PLYP-D3(BJ)": 10.88, "CCSD(T)": 11.02}], "agreement": {"margin": 0.05, "all methods": {"on_each_member's_sign": {"agree": 3, "disagree": 0}, "on_each_pair's_order": {"agree": 2, "disagree": 0, "too_close_to_tell": 1}}, "PBE0-D3(BJ) against ωB97M-V": {"on_each_member's_sign": {"agree": 3, "disagree": 0}, "on_each_pair's_order": {"agree": 2, "disagree": 0, "too_close_to_tell": 1}, "mean_difference": -0.0467, "mean_absolute_difference_as_percent_of_the_mean_size": 0.7, "mean_absolute_difference_in_changes_between_members_as_percent_of_their_mean_size": 30.0}, "r²SCAN-D4 against ωB97M-V": {"on_each_member's_sign": {"agree": 3, "disagree": 0}, "on_each_pair's_order": {"agree": 2, "disagree": 0, "too_close_to_tell": 1}, "mean_difference": 0.01, "mean_absolute_difference_as_percent_of_the_mean_size": 1.2, "mean_absolute_difference_in_changes_between_members_as_percent_of_their_mean_size": 61.7}, "B2GP-PLYP-D3(BJ) against ωB97M-V": {"on_each_member's_sign": {"agree": 3, "disagree": 0}, "on_each_pair's_order": {"agree": 2, "disagree": 0, "too_close_to_tell": 1}, "mean_difference": 0.0867, "mean_absolute_difference_as_percent_of_the_mean_size": 0.8, "mean_absolute_difference_in_changes_between_members_as_percent_of_their_mean_size": 23.3}, "CCSD(T) against ωB97M-V": {"on_each_member's_sign": {"agree": 3, "disagree": 0}, "on_each_pair's_order": {"agree": 2, "disagree": 0, "too_close_to_tell": 1}, "mean_difference": 0.187, "mean_absolute_difference_as_percent_of_the_mean_size": 1.7, "mean_absolute_difference_in_changes_between_members_as_percent_of_their_mean_size": 6.7}}}, {"quantity": "the threshold at 0 K of dissociative attachment, with the electron on what remains, in eV", "methods_and_checks": ["A threshold is the least energy that an electron has to bring for the parts at rest, with no barrier or resonance calculated, and a negative one means that the step gives out energy. Single points in PySCF, in a triple-zeta basis with diffuse functions (quadruple zeta for CCSD(T)), on ωB97X-D3(BJ) structures, with a shared spin–orbit shift and, unless the value is vertical, zero-point energy. A member may never have been made. Each ion has the lowest form that any start reached. Other isomers weren't searched for, and may lie lower. Thresholds of attachment aren't checked against measurements."], "members": [{"member": "e⁻ + GeH(OMe) → GeH⁻ + OCH3", "ωB97M-V": 2.66, "PBE0-D3(BJ)": 2.39, "r²SCAN-D4": 2.27, "B2GP-PLYP-D3(BJ)": 2.75, "CCSD(T)": 2.68}, {"member": "e⁻ + GeH(OMe)2 → GeH(OMe)⁻ + OCH3", "ωB97M-V": 1.46, "PBE0-D3(BJ)": 1.38, "r²SCAN-D4": 1.38, "B2GP-PLYP-D3(BJ)": 1.63, "CCSD(T)": 1.58}, {"member": "e⁻ + GeH(OMe)3 → GeH(OMe)2⁻ + OCH3", "ωB97M-V": 1.67, "PBE0-D3(BJ)": 1.62, "r²SCAN-D4": 1.57, "B2GP-PLYP-D3(BJ)": 1.89, "CCSD(T)": 1.93}], "agreement": {"margin": 0.05, "all methods": {"on_each_member's_sign": {"agree": 3, "disagree": 0}, "on_each_pair's_order": {"agree": 3, "disagree": 0}}, "PBE0-D3(BJ) against ωB97M-V": {"on_each_member's_sign": {"agree": 3, "disagree": 0}, "on_each_pair's_order": {"agree": 3, "disagree": 0}, "mean_difference": -0.133, "mean_absolute_difference_as_percent_of_the_mean_size": 6.9, "mean_absolute_difference_in_changes_between_members_as_percent_of_their_mean_size": 18.3}, "r²SCAN-D4 against ωB97M-V": {"on_each_member's_sign": {"agree": 3, "disagree": 0}, "on_each_pair's_order": {"agree": 3, "disagree": 0}, "mean_difference": -0.19, "mean_absolute_difference_as_percent_of_the_mean_size": 9.8, "mean_absolute_difference_in_changes_between_members_as_percent_of_their_mean_size": 25.8}, "B2GP-PLYP-D3(BJ) against ωB97M-V": {"on_each_member's_sign": {"agree": 3, "disagree": 0}, "on_each_pair's_order": {"agree": 3, "disagree": 0}, "mean_difference": 0.16, "mean_absolute_difference_as_percent_of_the_mean_size": 8.3, "mean_absolute_difference_in_changes_between_members_as_percent_of_their_mean_size": 10.8}, "CCSD(T) against ωB97M-V": {"on_each_member's_sign": {"agree": 3, "disagree": 0}, "on_each_pair's_order": {"agree": 3, "disagree": 0}, "mean_difference": 0.133, "mean_absolute_difference_as_percent_of_the_mean_size": 6.9, "mean_absolute_difference_in_changes_between_members_as_percent_of_their_mean_size": 20.0}}}]}